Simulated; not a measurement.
{"formula": "SrRhIrGe2", "space_group": "P4/nmm", "property": "Mössbauer parameters", "of": {"nucleus": "193Ir"}, "method": {"name": "r²SCAN", "program": "dft", "known_error": "These runs use's own PAW data, which differ from the ground state's."}, "notes": ["Spin–orbit coupling is left out, which can move the gradients at and beside Ir. In our tests it moved some heavy elements' by next to nothing, and Bi's in Bi₂Se₃ by over half."], "structure": {"origin_choice": 2, "cell": {"a": 4.319, "c": 10.069}, "sites": [["Sr", "2c", 0.25, 0.25, 0.2506], ["Rh", "2a", 0.75, 0.25, 0], ["Ir", "2c", 0.25, 0.25, 0.6263], ["Ge", "2b", 0.75, 0.25, 0.5], ["Ge", "2c", 0.25, 0.25, 0.8759]], "relaxed_in": "r²SCAN", "starting_structure": "a calculated one from the Open Quantum Materials Database"}, "values": {"sites": {"Ir": {"isomer_shift_mm_per_s": 0.81, "quadrupole_splitting_mm_per_s": -1.6, "Vzz_1e21_V_per_m2": -10.3, "asymmetry": 0, "Vzz_axis": "along c (towards a neighbouring Ge)"}}}, "ground_state": {"method": "r²SCAN", "program": "dft", "energy_above_hull_meV_per_atom": 68, "magnetic_order": "none"}, "notes_on_the_results": {"notes": ["The parameters are for atoms at rest. Velocities are for the γ ray of 73 keV. The splitting has the sign of eQVzz, for the ground level's tabulated quadrupole moment Q of +751 mb (Stone, IAEA, INDC(NDS)-0833, 2021).", "By Löwdin's projections in the DFT code, Ir's d orbitals hold 8.14 electrons, and dxy + dx²−y² − (dxz + dyz)/2 − dz² is 0.00, with z along the axis of Vzz. These counts move charge from anions to cations, so they compare only between sites with like neighbours, and to about 0.03 electron. A positive imbalance makes Vzz more positive, but uneven p orbitals, which aren't counted, often outweigh it.", "The isomer shift is against Ir metal, from the density at the nucleus by a straight line that is fitted to the measured shifts of 7 sites. So few sites make the known error itself unsure, and five of them are complex ions, which we calculated in salts of our own choice.", "The remaining notes are on the crystal's structure and ground state.", "The crystal lies 68 meV per atom above another structure of this formula, one from OQMD in space group I-4m2."]}, "run_times": {"this_property": ["r²SCAN single point with electric field gradients (10 atoms, 2,250 k-points): 3.2 min on 4 vCPUs (Intel Xeon).", "r²SCAN single point with electric field gradients on a coarser k-mesh as a check (10 atoms, 968 k-points): 49 s on 4 vCPUs (Intel Xeon).", "r²SCAN single point (10 atoms, 486 k-points): 51 s on 4 vCPUs (Intel Xeon).", "Together these used 20 vCPU-minutes."]}}